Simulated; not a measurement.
{"material": "amorphous Ge₂₆Te₄₀Se₃₄", "nominal_atomic_percent": {"Ge": 26.0, "Se": 34.0, "Te": 40.0}, "how_its_cells_were_made": "A learned potential (a NEP) cooled 6 melts of about 100 atoms (starting temperature 1200 K) at 0.7 K/ps, under 0.3 GPa, and another, PET-MAD, annealed them. VASP, in r²SCAN+rVV10 without spin, then relaxed each glass's atoms and volume at 0 K. The melts were cooled under a load, which was chosen to bring six trial glasses near their measured densities. So fast a quench leaves more disorder than a real glass has, and the composition may really crystallise or unmix.", "cell": "Number 5 of 6. One cell's values scatter about the glass's.", "atoms_in_the_cell": {"Ge": 26, "Se": 34, "Te": 40}, "structure": {"method": "A learned potential's quench, last relaxed in r²SCAN+rVV10 by our DFT code.", "cubic_cell_side_angstrom": 14.913, "positions_angstrom": {"Ge": [[12.9, 2.91, 11.01], [12.68, 8.61, 2.63], [0.91, 14.86, 7.71], [7.67, 3.35, 0.77], [8.82, 4.54, 5.83], [6.79, 13.78, 10.75], [3.39, 5.69, 7.02], [6.98, 11.68, 0.99], [1.76, 7.1, 11.16], [9.53, 9.11, 10.55], [6.46, 10.35, 12.55], [1.27, 9.37, 2.66], [10.0, 12.94, 5.26], [11.04, 2.64, 8.43], [6.86, 12.24, 4.62], [3.65, 2.08, 6.54], [12.42, 12.25, 2.43], [1.95, 8.45, 7.4], [13.68, 6.19, 12.92], [6.51, 14.9, 7.32], [4.45, 13.63, 6.87], [14.38, 13.66, 14.53], [6.61, 0.86, 13.08], [10.51, 3.6, 3.3], [14.71, 2.4, 0.33], [12.72, 14.54, 6.96]], "Se": [[2.67, 3.74, 2.02], [7.0, 1.22, 1.7], [8.16, 14.37, 8.89], [10.03, 3.68, 0.97], [13.84, 14.72, 9.06], [11.18, 1.37, 6.41], [1.79, 2.16, 8.02], [5.64, 12.74, 2.66], [11.32, 12.61, 7.2], [14.35, 9.31, 1.13], [7.83, 14.39, 5.26], [0.95, 3.09, 13.22], [10.6, 5.62, 4.64], [14.41, 6.49, 10.67], [7.2, 9.32, 1.24], [12.28, 10.53, 4.06], [12.26, 4.27, 12.86], [12.9, 4.03, 8.88], [5.36, 0.54, 0.16], [8.25, 14.1, 12.58], [3.54, 4.06, 5.25], [6.35, 5.14, 1.64], [9.04, 3.87, 8.11], [5.25, 11.51, 6.21], [8.56, 2.69, 4.34], [5.52, 12.0, 14.02], [3.53, 0.13, 5.15], [8.83, 10.92, 4.6], [14.69, 14.45, 5.62], [1.13, 6.19, 7.59], [5.08, 0.43, 11.3], [14.66, 12.82, 1.83], [11.09, 11.74, 0.48], [5.84, 2.23, 7.55]], "Te": [[12.78, 0.78, 14.72], [2.01, 14.02, 13.97], [7.7, 7.82, 4.02], [3.12, 10.24, 1.14], [3.12, 4.82, 11.01], [10.87, 7.55, 1.08], [13.82, 4.41, 1.77], [5.18, 8.77, 2.79], [5.57, 7.87, 12.76], [2.74, 13.26, 8.79], [4.22, 4.75, 0.28], [5.9, 11.39, 10.2], [12.02, 8.19, 13.57], [12.08, 9.68, 10.37], [9.09, 6.54, 10.75], [9.05, 10.52, 12.68], [8.05, 6.83, 13.28], [7.46, 3.28, 13.09], [6.95, 6.32, 6.22], [0.11, 1.45, 11.5], [4.1, 7.98, 5.93], [9.1, 13.23, 1.1], [9.9, 7.7, 7.46], [1.74, 8.45, 13.39], [0.88, 6.09, 14.52], [4.94, 5.53, 9.15], [0.23, 12.08, 10.83], [2.37, 11.69, 12.47], [8.34, 9.83, 8.35], [1.77, 1.34, 1.75], [12.93, 2.68, 3.7], [1.34, 7.03, 3.77], [0.32, 10.3, 6.59], [12.44, 8.78, 7.75], [11.45, 14.37, 3.59], [13.57, 6.89, 4.42], [1.76, 11.17, 4.45], [10.8, 1.38, 10.66], [13.17, 12.14, 12.78], [2.86, 9.01, 9.79]]}}, "density": {"method": "The volume that VASP's r²SCAN+rVV10 gave after the learned potential's quench.", "known_error": "It was about 4% under the measured density in 32 chalcogenide glasses and films.", "g_per_cm3": 4.85}, "thermal_conductivity": {"method": "Calculated by the harmonic theory of Allen and Feldman, in r²SCAN+rVV10 without spin, by our plane-wave PAW DFT code. That relaxed the cell's atoms again at its volume, to 0.003 eV/Å, and found its force constants by perturbation theory, at 300 eV and Γ. They were interpolated to 4×4×4 wavevectors, with the long-ranged forces of the Born charges. A mode's diffusivity sums its couplings to the others by the heat flux, and we gave that sum's delta function a Gaussian's standard deviation of 0.33 meV, which is four spacings of the lower half of the modes. The modes have Bose–Einstein statistics, and the structure is frozen at every temperature. Anharmonicity, the long free paths of sound waves, any electrons' heat and a film's interfaces are left out.", "known_error": "It usually reads low, and it failed its check on changes. For about 35 chalcogenide glasses and films at room temperature, it gave a median of about 0.75 of the measured value, and 0.6 to 1.15 for eight in ten. Most bulk selenides read about 0.7, as did Ge₂Sb₂Te₅, the best-measured film, while one laboratory's films and two Te-rich glasses mostly read high. It followed the changes among bulk Ge–Ga–Se glasses, but among like tellurides it did worse than assuming none. Other temperatures are unchecked, and many such glasses soften or crystallise below 600 K.", "at_300_k_w_per_m_k": 0.124, "along_x_y_and_z_at_300_k_w_per_m_k": [0.125, 0.109, 0.139], "by_temperature_w_per_m_k": {"100 K": 0.115, "150 K": 0.12, "200 K": 0.122, "250 K": 0.123, "300 K": 0.124, "400 K": 0.125, "500 K": 0.125, "600 K": 0.125}}, "dielectric_response": {"method": "Perturbation theory in r²SCAN+rVV10 by our DFT code, on one shifted k-point, with the ions' part from the harmonic modes at Γ. One soft mode can dominate that part in a cell.", "known_error": "These weren't checked against measurements, and defect levels in a quenched cell's gap can inflate them. In 99 chalcogenide cells the electronic constant was a median 6% above that of a method in VASP, and the static one 9%. In this cell, the program warned that the k-points may be too few for this response.", "electronic_dielectric_constant": 10.5, "static_dielectric_constant": 15.0, "mean_born_charges_e": {"Ge": 2.31, "Se": -1.29, "Te": -0.4}}, "run_times": ["r²SCAN+rVV10 relaxation, perturbation theory with a field and Allen–Feldman sums in our DFT code (100 atoms): 2,612 s on 16 vCPUs (AMD EPYC)."]}